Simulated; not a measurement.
{"property": "core-level binding energies and their shifts (XPS)", "surface": "bare Rh(111)", "species": "What this step leaves on the surface.", "step": "Dissociative adsorption, on bare Rh(111): TaCl₅ dissociates at its bond to Cl", "equation": "TaCl₅ → TaCl₄* + Cl*", "notation": "A star marks what is bound to the surface.", "molecules": ["TaCl₅, tantalum pentachloride"], "structure_from": "r²SCAN+rVV10 in our DFT code relaxed it, after a search with a learned potential. In that functional the step's energy is -4.05 eV, where a negative one is downhill. That doesn't show that the step occurs, and the product may have lower forms.", "series": ["Core levels after a step on several surfaces: TaCl₅ dissociates at its bond to Cl, changing the surface", "Core levels after a step on bare Rh(111): MCl₅ dissociates at its bond to Cl, changing the central atom M", "Core levels after a step on bare Rh(111): TaL₅ dissociates at its bond to L, changing the ligand L"], "slab": "The slab was cut from the bulk crystal, with 4 atomic layers. The lowest 2 are held at the bulk's places. Here its cell has 64 Rh, Ta and 5 Cl in all, on 0.99 nm², which makes 1.01 of the added species per nm².", "definition": "A binding energy is the energy that takes one electron out of that atom's core shell, with the other electrons relaxed and the nuclei held, as in the main line of an X-ray photoelectron spectrum (XPS). It counts from the Fermi level. For a shift from a gas, the clean face's work function is added. A shift is this line less the other, so that a positive one is a higher binding energy. Its initial-state part is the change in the depth of the shell's Kohn–Sham level without a hole, and its final-state part is the rest, which is negative where the hole is better screened. Satellites, multiplets and vibrations are left out.", "method": "Plane-wave PAW DFT in VASP 6.6.1, in r²SCAN, RPBE and PBEsol, all on that one structure, with a cutoff of 450 eV, real-space projectors, Gaussian smearing of 0.15 eV, a Γ-centred 3×3 mesh, and the Coulomb kernel cut off across the vacuum. The PAW files are Rh, Ta_pv and Cl_GW. Each energy is the difference of two self-consistent total energies, with and without the hole (ΔSCF). The hole is spherical and has no spin, and the rest of the core is frozen. The runs have no spin. The electron goes to the Fermi level. Our own classical correction, for a charge and its mirror image with the calculated dipole, takes out the repulsion of the hole's periodic images. Charges are Bader's, from critic2, and count the hole's own. They're only a rough guide to a shift, since a hole makes its atom's basin swell, and the border between two atoms of one element moves easily. So a species' gain of Bader electrons overstates what the hole draws from the slab, most of all where its atom is bonded to the surface. A bond here is a distance within about 0.4 Å of the sum of two covalent radii.", "scale": "The calculation gives only differences, so each functional is made to match one measured line of each element, which no shift depends on: Ta 4f7/2 at 21.6 eV from the Fermi level in tantalum (as given by the X-Ray Data Booklet); Cl 2p3/2 at 207.39 eV in HCl gas (as given by Beach, 1985); Rh 3d5/2 at 307.2 eV from the Fermi level in rhodium (as given by the X-Ray Data Booklet).", "known_errors": "Our lab check was on faces of metals, clean and with atoms or small molecules. r²SCAN missed 19 measured shifts of the substrate's own top atoms by 0.07 eV on average, or 20% of their mean size (RPBE by 0.06 eV and PBEsol by 0.06 eV), and by 0.1 at most, and had the right sign in 15 of the 15 of 0.2 eV or more. It missed 34 binding energies by 0.20 eV on average, or 0.05% (RPBE by 0.26 eV and PBEsol by 0.27 eV), and by 0.7 at most. In a change of those from one species or surface to another it missed by 0.29 eV, or 23% of the changes' mean size. That met our own marks. It had no case like this one, with such a species on this sort of substrate, so these values' errors may be larger. A transition metal's own line in a compound is less sure: r²SCAN missed 6 measured shifts of Ti, Cr, Fe and Co between gases by 0.45 eV on average, or 18% (HSE06 by 0.30 eV). The scale of Ta is set in a metallic crystal, and carries over to other materials less well. On such scales r²SCAN's binding energies of gases were off from measurements by -0.1 to +0.1 eV for Sn, -1.2 to -0.3 eV for Ti, -1.1 to -0.3 eV for Cr, +0.3 to +0.4 eV for Fe and +0.2 to +0.9 eV for Co (at most 0.3%), and no other element was tested. A distance between such a line and another element's has that error too, and shifts between like compounds should be surer. On the molecules by which we chose the PAW files, r²SCAN's shifts differed on average from those of all-electron PySCF, whose whole core relaxes, by 0.19 eV for Ta (6%; 3 molecules; 0.07 eV in the final-state part alone) and 0.09 eV for Cl (3%; 7 molecules; 0.03 eV in the final-state part alone). No all-electron calculation has tested the frozen core of Rh. In tests on Al, Cu or Ru, a line moved by 0.02 eV on average and 0.07 at most with the holes twice as far apart, at the same coverage (6 holes, in PBEsol); by 0.01 eV on average and 0.02 at most with a finer k-mesh (6 holes, in PBEsol); by 0.04 eV on average and 0.14 at most with a cutoff of 600 eV and exact projectors (6 holes, in r²SCAN). At the top of a tall species the holes' distance moved one by 0.11 eV. No thicker slab of a metal was tested. No shift of a surface species from a free molecule was checked against measurements, and such a one also has the error of the face's vacuum level. The lines are for this coverage, and include the field of the species in the other cells. In three PBEsol tests outside metals, a quarter of the coverage moved a line by 0.14 to 0.37 eV, or 14 to 27% of the species' change to the vacuum level. A line also depends on its structure: bonds 0.02 Å shorter moved one molecule's Hf 4f by 0.22 eV.", "substrate": {"about": "Its own lines are of a hole in a supercell of 64 atoms of the bulk crystal, at the slab's calculated lattice. The scales' crystals have lattices of their own, so even a pure metal's line can differ a little from the one that sets its scale.", "binding_energy_eV": {"Rh 3d5/2": {"r²SCAN": 307.22, "RPBE": 307.22, "PBEsol": 307.22}}, "clean_face's_work_function_eV": {"r²SCAN": 5.14, "RPBE": 4.97, "PBEsol": 5.29}, "work_function_with_the_species_in_r²SCAN_eV": 5.2}, "lines": [{"line": "Ta 4f7/2", "atom": "Ta1", "which_is": "Ta in Cl4Ta, bonded to 4 Cl, and to 3 Rh of the surface", "atoms_like_it_with_itself": 1, "bond_lengths_ang": {"Cl": [2.31, 2.42, 2.45, 2.45], "surface Rh": [2.33, 2.77, 3.04]}, "height_over_the_clean_face's_outermost_heavy_atom_ang": 2.2, "binding_energy_eV": {"r²SCAN": 24.39, "RPBE": 24.14, "PBEsol": 24.06}, "shifts": [{"from": "free TaCl5's Ta bonded to 5 Cl", "eV": {"r²SCAN": -4.32, "RPBE": -4.2, "PBEsol": -3.9}, "initial-state_part_in_r²SCAN_eV": -1.33, "final-state_part_in_r²SCAN_eV": -2.99}], "in_r²SCAN": {"bader_charge_without_and_with_the_hole_e": [2.03, 1.56], "species'_gain_of_bader_electrons_with_the_hole": 1.23, "correction_for_the_hole's_images_already_included_eV": 0.0}}, {"line": "Cl 2p3/2", "atom": "Cl2", "which_is": "Cl, bonded to 3 Rh of the surface", "atoms_like_it_with_itself": 1, "bond_lengths_ang": {"surface Rh": [2.43, 2.43, 2.44]}, "height_over_the_clean_face's_outermost_heavy_atom_ang": 1.9, "binding_energy_eV": {"r²SCAN": 198.52, "RPBE": 198.6, "PBEsol": 198.66}, "shifts": [{"from": "free TaCl5's Cl bonded to Ta (the mean of 5 such atoms, at 205.97 eV in r²SCAN, which lie from 205.54 to 206.26)", "eV": {"r²SCAN": -2.31, "RPBE": -2.29, "PBEsol": -2.02}, "initial-state_part_in_r²SCAN_eV": 0.6, "final-state_part_in_r²SCAN_eV": -2.91}], "in_r²SCAN": {"bader_charge_without_and_with_the_hole_e": [-0.39, 0.0], "species'_gain_of_bader_electrons_with_the_hole": 0.68, "correction_for_the_hole's_images_already_included_eV": 0.0}}, {"line": "Cl 2p3/2", "atom": "Cl3", "which_is": "Cl in Cl4Ta, bonded to Ta, and to Rh of the surface", "atoms_like_it_with_itself": 3, "bond_lengths_ang": {"Ta": [2.45], "surface Rh": [2.44]}, "height_over_the_clean_face's_outermost_heavy_atom_ang": 2.5, "binding_energy_eV": {"r²SCAN": 198.58, "RPBE": 198.62, "PBEsol": 198.62}, "shifts": [{"from": "free TaCl5's Cl bonded to Ta (the mean of 5 such atoms, at 205.97 eV in r²SCAN, which lie from 205.54 to 206.26)", "eV": {"r²SCAN": -2.25, "RPBE": -2.27, "PBEsol": -2.05}, "initial-state_part_in_r²SCAN_eV": 0.28, "final-state_part_in_r²SCAN_eV": -2.53}], "in_r²SCAN": {"bader_charge_without_and_with_the_hole_e": [-0.52, -0.02], "species'_gain_of_bader_electrons_with_the_hole": 0.68, "range_of_the_like_atoms'_initial-state_shifts_from_this_one_eV": [-0.14, 0.0], "correction_for_the_hole's_images_already_included_eV": -0.01}}, {"line": "Cl 2p3/2", "atom": "Cl4", "which_is": "Cl in Cl4Ta, bonded to Ta", "atoms_like_it_with_itself": 1, "bond_lengths_ang": {"Ta": [2.31]}, "height_over_the_clean_face's_outermost_heavy_atom_ang": 3.6, "binding_energy_eV": {"r²SCAN": 198.37, "RPBE": 198.41, "PBEsol": 198.37}, "shifts": [{"from": "free TaCl5's Cl bonded to Ta (the mean of 5 such atoms, at 205.97 eV in r²SCAN, which lie from 205.54 to 206.26)", "eV": {"r²SCAN": -2.46, "RPBE": -2.48, "PBEsol": -2.3}, "initial-state_part_in_r²SCAN_eV": -0.47, "final-state_part_in_r²SCAN_eV": -1.99}], "in_r²SCAN": {"bader_charge_without_and_with_the_hole_e": [-0.55, 0.04], "species'_gain_of_bader_electrons_with_the_hole": 0.76, "correction_for_the_hole's_images_already_included_eV": -0.06}}, {"line": "Rh 3d5/2", "atom": "Rh5", "which_is": "surface Rh bonded to 9 Rh, and to Cl and Ta of the species", "atoms_like_it_with_itself": 2, "bond_lengths_ang": {"Rh": "2.65 to 2.78", "species Cl": [2.44], "species Ta": [2.77]}, "height_over_the_clean_face's_outermost_heavy_atom_ang": 0.1, "binding_energy_eV": {"r²SCAN": 306.95, "RPBE": 306.95, "PBEsol": 306.95}, "shifts": [{"from": "the substrate's own line", "eV": {"r²SCAN": -0.27, "RPBE": -0.27, "PBEsol": -0.27}, "initial-state_part_in_r²SCAN_eV": -0.37, "final-state_part_in_r²SCAN_eV": 0.1}], "in_r²SCAN": {"bader_charge_without_and_with_the_hole_e": [-0.04, -0.14], "correction_for_the_hole's_images_already_included_eV": 0.0}}, {"line": "Rh 3d5/2", "atom": "Rh6", "which_is": "surface Rh bonded to 9 Rh, and to Cl of the species", "atoms_like_it_with_itself": 4, "bond_lengths_ang": {"Rh": "2.61 to 2.74", "species Cl": [2.43]}, "height_over_the_clean_face's_outermost_heavy_atom_ang": 0.0, "binding_energy_eV": {"r²SCAN": 306.88, "RPBE": 306.88, "PBEsol": 306.89}, "shifts": [{"from": "the substrate's own line", "eV": {"r²SCAN": -0.34, "RPBE": -0.34, "PBEsol": -0.33}, "initial-state_part_in_r²SCAN_eV": -0.4, "final-state_part_in_r²SCAN_eV": 0.06}], "in_r²SCAN": {"bader_charge_without_and_with_the_hole_e": [0.08, -0.05], "range_of_the_like_atoms'_initial-state_shifts_from_this_one_eV": [-0.02, 0.1], "correction_for_the_hole's_images_already_included_eV": 0.0}}, {"line": "Rh 3d5/2", "atom": "Rh7", "which_is": "surface Rh bonded to 9 Rh, and to Ta of the species", "atoms_like_it_with_itself": 1, "bond_lengths_ang": {"Rh": "2.64 to 2.78", "species Ta": [2.33]}, "height_over_the_clean_face's_outermost_heavy_atom_ang": 0.1, "binding_energy_eV": {"r²SCAN": 307.39, "RPBE": 307.33, "PBEsol": 307.28}, "shifts": [{"from": "the substrate's own line", "eV": {"r²SCAN": 0.17, "RPBE": 0.11, "PBEsol": 0.06}, "initial-state_part_in_r²SCAN_eV": -0.21, "final-state_part_in_r²SCAN_eV": 0.38}], "in_r²SCAN": {"bader_charge_without_and_with_the_hole_e": [-0.31, -0.39], "correction_for_the_hole's_images_already_included_eV": 0.0}}], "agreement_of_the_functionals": {"shifts_whose_sign_they_agree_on": 6, "shifts_whose_sign_they_disagree_on": 0, "other_shifts_within_0.1_eV_of_zero_in_one_or_more": 1, "their_mean_span": "0.18 eV, or 10% of the shifts' mean size"}, "clean_face's_top_atoms'_binding_energies_in_r²SCAN_eV": ["Rh bonded to 9 Rh, 0.0 Å deep: 306.79", "Rh bonded to 12 Rh, 2.2 Å deep: 307.41"], "structure": {"about": "In Å, with z along the outward normal. The atoms with lines are numbered, and the rest of the species and the slab's nearest atoms follow.", "cell_ang": [[10.714, 0.0, 0.0], [-5.357, 9.279, 0.0], [0.0, 0.0, 21.0]], "atoms": ["Ta1 0.00 0.00 0.00", "Cl2 -1.01 4.74 -0.30", "Cl3 -1.21 -2.11 0.27", "Cl4 0.84 1.59 1.44", "Rh5 -1.06 -1.50 -2.08", "Rh6 -2.38 5.51 -2.16", "Rh7 0.35 0.91 -2.12", "Cl 1.97 -1.35 0.36", "Cl -2.22 0.98 0.33", "Rh -2.38 0.87 -2.09", "Rh 1.69 -1.47 -2.06", "Rh 0.36 5.52 -2.15", "Rh -1.01 3.17 -2.17", "Rh -3.68 6.28 -4.28", "Rh 1.70 3.17 -2.18", "Rh -2.35 -3.80 -2.19", "Rh -3.72 -1.46 -2.19", "Rh -5.04 5.47 -2.19", "Rh 3.02 0.88 -2.19", "Rh -1.02 1.64 -4.31", "Rh -2.35 3.96 -4.34", "Rh -2.33 -0.68 -4.30", "Rh -1.01 6.28 -4.34", "Rh -3.73 3.18 -2.19", "Rh 1.67 1.63 -4.35", "Rh 0.33 -0.69 -4.31", "Rh -1.00 7.85 -2.19", "Rh -1.00 -3.01 -4.35"]}, "run_times": ["the ground state of a slab in VASP, in PBEsol and then RPBE and then r²SCAN (70 atoms): 2,054 s on 16 vCPUs (Intel Xeon).", "a core hole of a slab in VASP, in PBEsol and then RPBE and then r²SCAN, 7 runs (70 atoms): 1,507 to 2,951 s each on 16 vCPUs (AMD EPYC, Intel Xeon)."]}